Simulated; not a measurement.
{"formula": "KCuS", "space_group": "Pnma", "property": "point defect", "of": {"defect": "Mn on Cu's site"}, "method": {"name": "HSE06 supercell at one k-point, with the atoms held where r²SCAN+rVV10 left them after a search in PBEsol, and corrected for its size", "program": "VASP 6.6.1, with our DFT code for the band gap and the permittivities, and pydefect 0.10.1 for the correction", "known_error": "Twelve levels of V to Ni in five semiconductors, none an oxide or halide, lay 0.2 eV too near the valence band on average and up to 0.75."}, "notes": ["Charges from +4 to −2 were calculated, in a supercell of 48 atoms whose images lie 12.1 Å apart. There, at one mean-value k-point, away from Γ, VASP relaxed 35 defect structures with PBEsol, and then, with r²SCAN+rVV10, the best at each charge that the defect held. A relaxation stops, often at its first step in the second functional, once it is predicted to gain under 4 meV more in the first or 8 meV in the second, and that gain is counted. One that runs out of steps may have up to 50 meV left. The size correction (after Kumagai and Oba) uses a static permittivity of 5.1 to 6.7 by axis.", "VASP then ran HSE06 on four of the defect's structures and on the perfect cell, with the atoms held. Those are the states that were stable in r²SCAN or might become so, with any other spin that lay lowest in PBEsol but that neither of the two could hold, and the hybrid hasn't tested any other charge. The valence-band top is the perfect cell's highest level, moved by r²SCAN's step from its k-point to the true top, and the gap of 2.9 eV is HSE06's by our DFT code.", "Where Mn has a partly filled d or f shell, its levels are less sure, since its structures and spins come from semilocal functionals, and a hybrid too can misplace such a shell.", "Only the nearest neighbours are listed, so longer bonds may be left out.", "The remaining notes are on the crystal's structure and ground state.", "A real form can lie above another if it is made at high pressure or temperature. DFT can also misrank two forms, as r²SCAN puts rutile above anatase, and hcp Co above bcc.", "r²SCAN+rVV10 puts Cu's and Ag's filled d levels too high, so such a compound's gap is typically 0.6 to 1.1 eV too narrow, and can close."], "caution": "Some of these results are doubtful; see the notes after them.", "values": {"host_band_gap_eV": 2.94, "stable_charges": [1, 0], "transition_levels": [{"charges": "+1/0", "above_valence_band_eV": 1.26, "below_conduction_band_eV": 1.68}]}, "structure": {"cell": {"a": 10.629, "b": 5.224, "c": 6.179}, "sites": [["K", "4c", 0.1556, 0.25, 0.4791], ["Cu", "4a", 0, 0, 0], ["S", "4c", 0.4114, 0.25, 0.7278]], "relaxed_in": "r²SCAN+rVV10", "starting_structure": "a calculated one from the Materials Project"}, "ground_state": {"method": "r²SCAN+rVV10", "program": "our DFT code", "energy_above_hull_meV_per_atom": 24, "magnetic_order": "none"}, "notes_on_the_results": {"notes": ["As the Fermi level rises through the gap, the defect's charge goes from +1 to 0. (+1/0) lies 1.26 eV above the valence-band top and 1.68 eV below the conduction-band bottom. No negative state was found to be stable in the gap.", "Counting from the valence-band top, the study from r²SCAN+rVV10's energies, in the same gap, has (+1/0) at 1.21 eV.", "At a charge of +1, with five unpaired electrons and 96% of the atoms' spin on one Mn, it has 2 S at 2.26 Å and 2 Cu at 2.61 Å, where Cu had 2 S at 2.14 Å and 2 Cu at 2.61 Å. At a charge of 0, with four unpaired electrons and 99% of the atoms' spin on one Mn, it has 2 S at 2.21 Å and 2 Cu at 2.61 Å, where Cu had 2 S at 2.14 Å and 2 Cu at 2.61 Å.", "In HSE06 some of the charge is in a band at a charge of +2 and −2, so those are left out.", "HSE06 often makes so wide a gap too narrow, by a few tenths of an eV or, in the widest, by over 2 eV, so levels may lie further from one edge or both than is given, and one just inside the true gap may be missed.", "The remaining notes are on the crystal's structure and ground state.", "Another structure of this formula, one from Alexandria in space group Cmcm, lies 12 meV per atom below the crystal."]}, "run_times": {"this_property": ["Our DFT code, r²SCAN single point, 2 runs (12 atoms): 11 s (36 k-points) and 14 s (108 k-points) on 4 vCPUs (AMD EPYC).", "Our DFT code, r²SCAN single point with band energies (12 atoms, 36 k-points, bands at 67 k-points): 7 s on 16 vCPUs (AMD EPYC).", "Our DFT code, r²SCAN single point with band energies (12 atoms, 36 k-points, bands at 15 k-points): 12 s on 4 vCPUs (AMD EPYC).", "Our DFT code, HSE06 single point with band energies (12 atoms, 32 k-points, bands at 1 k-point): 89 s on 16 vCPUs (AMD EPYC).", "Our DFT code, r²SCAN single point with band energies (12 atoms, 64 k-points, bands at 4 k-points): 13 s on 4 vCPUs (AMD EPYC).", "Our DFT code, r²SCAN DFPT Γ-point phonons, permittivity and Born charges with their ground state (12 atoms, 48 k-points, further k-points of its own for the field's response): 76 s on 16 vCPUs (AMD EPYC).", "pydefect, finite-size charge corrections, 38 runs: 2 to 3 s each on 4 vCPUs, summing to 82 s.", "Its runs, timed or not, include those on the perfect crystal, and the semilocal search for the defect's structures."]}}